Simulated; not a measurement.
{"formula": "C20H18N4O15P2V4", "space_group": "P-1", "property": "electric field gradients and quadrupole couplings", "method": {"name": "r²SCAN+rVV10", "program": "dft", "known_error": "In our tests on 74 crystals, none a known magnet or with a U, 83 quadrupole couplings lay typically 10% from the measured ones, but small ones can be far off, and in four salts with nearly degenerate d orbitals Fe's Mössbauer splittings were mostly 1.6 to 3 times too large."}, "notes": ["The gradients are for atoms at rest. Vzz is the tensor's principal value of largest size. A coupling is the size of eQVzz/h, for the isotope's tabulated quadrupole moment Q (Stone, IAEA, INDC(NDS)-0833, 2021). A site's number counts its element's sites in the structure's order.", "The gradients are those of the magnetic state, whose order, uneven filling of the orbitals or slight distortion can give a site a gradient or an asymmetry that the structure's symmetry forbids. Where it makes a site's atoms differ, the largest is given. An NQR line leaves out the hyperfine field of that order, which would split it.", "Our tests had no ²H, and no ¹⁴N in a molecule. Where water or a CH₃, NH₃ or NH₄ group turns, a measured coupling is an average, and can be far smaller.", "The remaining notes are on the crystal's structure and ground state.", "Without a U, the gap in r²SCAN+rVV10 of a compound with moments on an open d shell can be several times too narrow.", "r²SCAN+rVV10 can choose the wrong magnetic order, or give one to a crystal that really has none."], "caution": "Some of these results are doubtful; see the notes after them.", "values": {"sites": {"N1": {"Vzz_1e21_V_per_m2": -5.9, "asymmetry": 0.01, "isotope": "14N", "quadrupole_coupling_size_MHz": 2.92, "highest_NQR_line_MHz": 2.19}, "N2": {"Vzz_1e21_V_per_m2": -7.29, "asymmetry": 0.1, "isotope": "14N", "quadrupole_coupling_size_MHz": 3.61, "highest_NQR_line_MHz": 2.8}, "H1": {"Vzz_1e21_V_per_m2": 2.86, "asymmetry": 0.04, "isotope": "2H", "quadrupole_coupling_size_MHz": 0.198, "highest_NQR_line_MHz": 0.15}, "H2": {"Vzz_1e21_V_per_m2": 2.9, "asymmetry": 0.11, "isotope": "2H", "quadrupole_coupling_size_MHz": 0.201, "highest_NQR_line_MHz": 0.156}, "H3": {"Vzz_1e21_V_per_m2": 2.85, "asymmetry": 0.06, "isotope": "2H", "quadrupole_coupling_size_MHz": 0.197, "highest_NQR_line_MHz": 0.151}, "H4": {"Vzz_1e21_V_per_m2": 2.92, "asymmetry": 0.08, "isotope": "2H", "quadrupole_coupling_size_MHz": 0.202, "highest_NQR_line_MHz": 0.155}, "H5": {"Vzz_1e21_V_per_m2": 2.9, "asymmetry": 0.05, "isotope": "2H", "quadrupole_coupling_size_MHz": 0.2, "highest_NQR_line_MHz": 0.153}, "H6": {"Vzz_1e21_V_per_m2": 2.74, "asymmetry": 0.06, "isotope": "2H", "quadrupole_coupling_size_MHz": 0.189, "highest_NQR_line_MHz": 0.145}, "H7": {"Vzz_1e21_V_per_m2": 2.78, "asymmetry": 0.08, "isotope": "2H", "quadrupole_coupling_size_MHz": 0.192, "highest_NQR_line_MHz": 0.148}, "H8": {"Vzz_1e21_V_per_m2": 2.87, "asymmetry": 0.07, "isotope": "2H", "quadrupole_coupling_size_MHz": 0.198, "highest_NQR_line_MHz": 0.152}, "H9": {"Vzz_1e21_V_per_m2": 2.78, "asymmetry": 0.04, "isotope": "2H", "quadrupole_coupling_size_MHz": 0.192, "highest_NQR_line_MHz": 0.146}, "V1": {"Vzz_1e21_V_per_m2": -2.76, "asymmetry": 0.81, "Vzz_axis": "at 39° to its shortest bond (to O)", "isotope": "51V", "quadrupole_coupling_size_MHz": 3.47, "highest_NQR_line_MHz": 0.692}, "V2": {"Vzz_1e21_V_per_m2": 0.88, "asymmetry": 0.78, "Vzz_axis": "at 71° to its shortest bond (to O)", "isotope": "51V", "quadrupole_coupling_size_MHz": 1.11, "highest_NQR_line_MHz": 0.223}, "C1": {"Vzz_1e21_V_per_m2": 3.97, "asymmetry": 0.04}, "C2": {"Vzz_1e21_V_per_m2": 3.21, "asymmetry": 0.09}, "C3": {"Vzz_1e21_V_per_m2": 2.88, "asymmetry": 0.18}, "C4": {"Vzz_1e21_V_per_m2": 3.28, "asymmetry": 0.96}, "C5": {"Vzz_1e21_V_per_m2": 3.09, "asymmetry": 0.05}, "C6": {"Vzz_1e21_V_per_m2": 3.4, "asymmetry": 0.81}, "C7": {"Vzz_1e21_V_per_m2": -2.38, "asymmetry": 0.95}, "C8": {"Vzz_1e21_V_per_m2": 4.27, "asymmetry": 0.12}, "C9": {"Vzz_1e21_V_per_m2": 2.86, "asymmetry": 0.19}, "C10": {"Vzz_1e21_V_per_m2": 2.33, "asymmetry": 0.8}, "P": {"Vzz_1e21_V_per_m2": -3.21, "asymmetry": 0.78}, "O1": {"Vzz_1e21_V_per_m2": 4.79, "asymmetry": 0.77, "isotope": "17O", "quadrupole_coupling_size_MHz": 2.96, "highest_NQR_line_MHz": 0.814}, "O2": {"Vzz_1e21_V_per_m2": 1.74, "asymmetry": 0.86, "isotope": "17O", "quadrupole_coupling_size_MHz": 1.08, "highest_NQR_line_MHz": 0.292}, "O3": {"Vzz_1e21_V_per_m2": 11.8, "asymmetry": 0.78, "isotope": "17O", "quadrupole_coupling_size_MHz": 7.31, "highest_NQR_line_MHz": 2.0}, "O4": {"Vzz_1e21_V_per_m2": 9.51, "asymmetry": 0.28, "isotope": "17O", "quadrupole_coupling_size_MHz": 5.89, "highest_NQR_line_MHz": 1.74}, "O5": {"Vzz_1e21_V_per_m2": -2.59, "asymmetry": 0.88, "isotope": "17O", "quadrupole_coupling_size_MHz": 1.6, "highest_NQR_line_MHz": 0.432}, "O6": {"Vzz_1e21_V_per_m2": 9.13, "asymmetry": 0.35, "isotope": "17O", "quadrupole_coupling_size_MHz": 5.65, "highest_NQR_line_MHz": 1.66}, "O7": {"Vzz_1e21_V_per_m2": 9.4, "asymmetry": 0.2, "isotope": "17O", "quadrupole_coupling_size_MHz": 5.82, "highest_NQR_line_MHz": 1.73}, "O8": {"Vzz_1e21_V_per_m2": -4.56, "asymmetry": 0.2, "isotope": "17O", "quadrupole_coupling_size_MHz": 2.83, "highest_NQR_line_MHz": 0.841}}}, "structure": {"cell": {"a": 8.232, "b": 9.093, "c": 9.532, "alpha": 96.78, "beta": 110.17, "gamma": 99.13}, "sites": [["N", "2i", 0.369, 0.0912, 0.7127], ["N", "2i", 0.4355, 0.6917, 0.3506], ["H", "2i", 0.0166, 0.7679, 0.4103], ["H", "2i", 0.0467, 0.5757, 0.7908], ["H", "2i", 0.0668, 0.7854, 0.6874], ["H", "2i", 0.1976, 0.9649, 0.3345], ["H", "2i", 0.2256, 0.4723, 0.5221], ["H", "2i", 0.2393, 0.4994, 0.2671], ["H", "2i", 0.3005, 0.9946, 0.8743], ["H", "2i", 0.3543, 0.1331, 0.2832], ["H", "2i", 0.4398, 0.658, 0.7507], ["V", "2i", 0.0278, 0.8128, 0.0206], ["V", "2i", 0.4463, 0.7249, 0.1215], ["C", "2i", 0.1144, 0.8591, 0.4952], ["C", "2i", 0.1424, 0.8677, 0.6481], ["C", "2i", 0.2148, 0.9689, 0.4525], ["C", "2i", 0.2711, 0.9846, 0.7534], ["C", "2i", 0.3192, 0.5638, 0.511], ["C", "2i", 0.324, 0.5794, 0.3695], ["C", "2i", 0.3408, 0.0847, 0.5633], ["C", "2i", 0.4378, 0.6672, 0.6379], ["C", "2i", 0.4458, 0.2158, 0.3811], ["C", "2i", 0.4519, 0.2058, 0.5275], ["P", "2i", 0.2204, 0.4251, 0.8775], ["O", "1a", 0, 0, 0], ["O", "2i", 0.0324, 0.2924, 0.1455], ["O", "2i", 0.0983, 0.4968, 0.7498], ["O", "2i", 0.1045, 0.2708, 0.8789], ["O", "2i", 0.2406, 0.8184, 0.1175], ["O", "2i", 0.2757, 0.5272, 0.0309], ["O", "2i", 0.3642, 0.3919, 0.8228], ["O", "2i", 0.4808, 0.7917, 0.9846]], "relaxed_in": "r²SCAN+rVV10", "starting_structure": "a measured one from the Crystallography Open Database"}, "ground_state": {"method": "r²SCAN+rVV10", "program": "dft", "energy_above_hull_meV_per_atom": 179, "magnetic_order": "antiferromagnetic"}, "notes_on_the_results": {"notes": ["By Löwdin's projections, V1's d orbitals hold 3.26 electrons, and dxy + dx²−y² − (dxz + dyz)/2 − dz² is −0.16, with z along the axis of Vzz; V2's d orbitals hold 3.27 electrons, and dxy + dx²−y² − (dxz + dyz)/2 − dz² is −0.03, with z along the axis of Vzz. These counts move charge from anions to cations, so they compare only between sites with like neighbours, and to about 0.03 electron. A positive imbalance makes Vzz more positive, but uneven p orbitals, which aren't counted, often outweigh it.", "Where the asymmetry is near 1, Vzz's sign and axis say little."]}, "run_times": {"this_property": ["r²SCAN+rVV10 single point with electric field gradients (63 atoms, 72 k-points, spin-polarised): 5.0 min on 16 vCPUs (AMD EPYC).", "r²SCAN+rVV10 single point (63 atoms, 72 k-points, spin-polarised): 6.2 min on 16 vCPUs (AMD EPYC).", "Together these used 3.0 vCPU-hours."]}}